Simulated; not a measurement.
{"material": "amorphous Fe₅₀Ni₃₃P₁₇", "nominal_atomic_percent": {"Fe": 50.0, "Ni": 33.0, "P": 17.0}, "how_its_cells_were_made": "The learned potential PET-OMat-S 1.0 cooled 4 melts of about 100 atoms (starting temperature 1700 K) at 18 to 19 K/ps, with its pressure corrected to DFT's, to 45% of their starting temperature, and then to 300 K in a few ps. VASP, in r²SCAN at one k-point, with collinear spin from a ferromagnetic start, then relaxed each glass's atoms and volume at 0 K. So fast a quench leaves more disorder than a real glass has, and the composition may really crystallise or unmix.", "cell": "Number 4 of 4. One cell's values scatter about the glass's.", "atoms_in_the_cell": {"Fe": 52, "Ni": 34, "P": 18}, "structure": {"method": "A learned potential's quench, relaxed in r²SCAN by VASP.", "cubic_cell_side_angstrom": 10.602, "positions_angstrom": {"Fe": [[7.91, 8.12, 4.84], [8.16, 10.4, 4.33], [10.34, 8.44, 4.01], [7.57, 10.08, 7.24], [8.47, 3.62, 4.67], [1.18, 6.22, 4.57], [10.35, 1.44, 5.09], [3.87, 7.93, 4.35], [8.77, 8.73, 2.34], [0.96, 5.48, 6.95], [4.48, 4.87, 1.68], [7.22, 5.72, 5.66], [9.83, 3.23, 7.21], [0.09, 6.69, 9.7], [8.59, 10.38, 9.5], [5.01, 2.71, 0.64], [5.69, 7.64, 6.18], [2.51, 3.18, 1.49], [8.04, 1.85, 8.57], [8.66, 4.05, 9.62], [1.71, 8.55, 5.68], [3.91, 0.68, 0.35], [4.46, 3.12, 3.39], [1.9, 5.18, 0.38], [4.43, 5.56, 4.47], [8.11, 1.57, 5.99], [4.35, 4.82, 9.69], [6.7, 5.64, 8.66], [5.84, 3.56, 5.51], [2.97, 4.14, 5.65], [0.38, 10.04, 9.09], [10.6, 6.95, 1.9], [2.61, 3.01, 9.72], [9.7, 0.64, 0.81], [7.5, 0.31, 1.89], [2.93, 1.17, 2.63], [1.77, 7.84, 0.49], [8.37, 6.56, 10.41], [9.15, 6.09, 3.75], [4.63, 7.27, 8.38], [0.56, 4.34, 9.1], [9.86, 7.27, 6.1], [0.03, 1.92, 9.24], [7.4, 6.72, 2.06], [6.28, 0.34, 10.13], [5.2, 0.8, 2.52], [8.95, 2.19, 2.85], [1.35, 10.33, 4.12], [0.72, 9.6, 1.7], [0.56, 3.68, 4.85], [9.8, 9.62, 6.06], [5.95, 6.84, 10.58]], "Ni": [[2.58, 8.99, 8.15], [7.42, 8.83, 0.44], [1.6, 2.75, 7.21], [3.62, 0.67, 6.72], [6.59, 4.83, 3.38], [1.47, 1.13, 0.5], [6.19, 9.13, 3.32], [6.13, 3.13, 9.16], [9.02, 5.71, 7.88], [10.52, 2.97, 0.74], [6.72, 1.84, 4.02], [4.21, 8.78, 10.27], [6.03, 1.55, 7.16], [5.07, 5.22, 7.01], [9.32, 8.25, 8.44], [3.72, 10.31, 4.46], [3.32, 9.42, 2.13], [3.18, 6.65, 6.44], [6.77, 8.33, 8.81], [5.1, 9.9, 8.09], [2.41, 0.86, 8.77], [2.36, 6.54, 8.89], [2.35, 1.86, 4.9], [4.14, 3.02, 7.56], [1.24, 0.29, 6.67], [8.6, 4.4, 1.93], [6.66, 4.62, 0.45], [0.74, 1.94, 2.83], [4.86, 7.44, 2.08], [2.65, 6.34, 2.49], [6.01, 10.37, 5.43], [7.44, 3.79, 7.22], [7.79, 2.23, 0.37], [0.52, 4.55, 2.58]], "P": [[9.75, 8.6, 0.15], [2.83, 4.68, 7.9], [6.71, 3.01, 2.18], [9.79, 0.81, 7.44], [5.51, 9.51, 1.28], [4.59, 1.39, 8.88], [9.94, 0.12, 3.07], [4.7, 1.6, 5.08], [1.85, 8.18, 3.21], [0.8, 7.79, 7.73], [2.29, 9.86, 10.35], [6.08, 7.0, 3.92], [2.53, 4.36, 3.46], [3.69, 6.68, 0.28], [10.16, 5.08, 0.58], [3.93, 9.05, 6.4], [7.79, 7.5, 7.11], [9.66, 5.1, 5.81]]}}, "density": {"method": "The volume that VASP's r²SCAN gave after the learned potential's quench.", "known_error": "Against 31 measured amorphous metals it was 3% high on average, and its root-mean-square error in a change was 9%.", "g_per_cm3": 7.6}}